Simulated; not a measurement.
{"formula": "Hf6FeRu5", "space_group": "Immm", "property": "Mössbauer parameters", "of": {"nucleus": "99Ru"}, "method": {"name": "r²SCAN", "program": "dft", "known_error": "In our tests its isomer shifts missed 11 measured ones by 0.06 mm/s on average, of a range of 1.9."}, "notes": ["The parameters are for atoms at rest. Velocities are for the γ ray of 89.4 keV. The coupling is eQVzz, for the excited level's tabulated quadrupole moment Q of +231 mb (Stone, IAEA, INDC(NDS)-0833, 2021). A site's number counts its element's sites in the structure's order.", "The hyperfine field rests on the calculated magnetic order, leaves out its orbital and dipolar parts, which can be as large, and isn't given as a value. In our tests on two oxides, with parallel spins, it was 0.9 and 2.9 times the measured one.", "The isomer shift is against Ru metal, from the density at the nucleus by a straight line that is fitted to the measured shifts of 11 sites. Four of those are complex ions, which we calculated in salts of our own choice. We haven't compared this nucleus's calculated couplings with measured ones.", "Spin–orbit coupling is left out, which can move the gradients at and beside Hf. In our tests it moved some heavy elements' by next to nothing, and Bi's in Bi₂Se₃ by over half.", "The gradients are those of the magnetic state, whose order, uneven filling of the orbitals or slight distortion can give a site a gradient or an asymmetry that the structure's symmetry forbids.", "Where the asymmetry is near 1, the signs and Vzz's axis say little.", "The remaining notes are on the crystal's structure and ground state.", "r²SCAN puts the magnetic metals Cr, Fe and Co too low in energy beside many of their compounds, so one that has been made can seem unstable, most of all where that element is among its competing phases.", "r²SCAN can give a metal moments that are too large, or that the real one lacks, and can choose the wrong order."], "structure": {"cell": {"a": 4.548, "b": 6.445, "c": 13.642}, "sites": [["Hf", "4g", 0, 0.2471, 0], ["Hf", "8l", 0, 0.2516, 0.3348], ["Fe", "2b", 0, 0.5, 0.5], ["Ru", "2c", 0.5, 0.5, 0], ["Ru", "4i", 0, 0, 0.1665], ["Ru", "4j", 0.5, 0, 0.3333]], "relaxed_in": "r²SCAN", "starting_structure": "a calculated one from the Alexandria database"}, "values": {"sites": {"Ru1": {"isomer_shift_mm_per_s": -0.03, "quadrupole_coupling_mm_per_s": -0.05, "Vzz_1e21_V_per_m2": -0.64, "asymmetry": 0.73, "Vzz_axis": "along a", "contact_hyperfine_field_T": null}, "Ru2": {"isomer_shift_mm_per_s": -0.03, "quadrupole_coupling_mm_per_s": 0.03, "Vzz_1e21_V_per_m2": 0.41, "asymmetry": 0.79, "Vzz_axis": "along a", "contact_hyperfine_field_T": null}, "Ru3": {"isomer_shift_mm_per_s": -0.1, "quadrupole_coupling_mm_per_s": 0.02, "Vzz_1e21_V_per_m2": 0.3, "asymmetry": 0.9, "Vzz_axis": "along b", "contact_hyperfine_field_T": null}}, "mean_isomer_shift_mm_per_s": -0.06}, "ground_state": {"method": "r²SCAN", "program": "dft", "energy_above_hull_meV_per_atom": 18, "magnetic_order": "antiferromagnetic"}, "notes_on_the_results": {"notes": ["At Ru1 the calculation gives a contact hyperfine field of size 4.9 T.", "At Ru2 the calculation gives a contact hyperfine field of size 0.4 T.", "At Ru3 the calculation gives a contact hyperfine field of size 3.6 T.", "By Löwdin's projections, Ru1's d orbitals hold 7.42 electrons, and dxy + dx²−y² − (dxz + dyz)/2 − dz² is 0.00, with z along the axis of Vzz; Ru2's d orbitals hold 7.42 electrons, and dxy + dx²−y² − (dxz + dyz)/2 − dz² is +0.01, with z along the axis of Vzz; Ru3's d orbitals hold 7.42 electrons, and dxy + dx²−y² − (dxz + dyz)/2 − dz² is +0.01, with z along the axis of Vzz. These counts move charge from anions to cations, so they compare only between sites with like neighbours, and to about 0.03 electron. A positive imbalance makes Vzz more positive, but uneven p orbitals, which aren't counted, often outweigh it."]}, "run_times": {"this_property": ["r²SCAN single point with electric field gradients, 2 runs (24 atoms, spin-polarised): 3.6 min (240 k-points) and 9.2 min (480 k-points) on 16 vCPUs (AMD EPYC).", "r²SCAN single point (24 atoms, 240 k-points, spin-polarised): 3.6 min on 16 vCPUs (AMD EPYC).", "Together these used 4.4 vCPU-hours."]}}